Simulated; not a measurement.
{"formula": "TiPdGe", "space_group": "P-62m", "property": "surface energy and work function", "of": {"face": "(1 1 -2 1)", "terminations": ["2 Ge, with 2 Ti at 0.22 Å beneath it as cut", "PdGe, with Ti at 0.41 Å beneath it as cut"]}, "method": {"name": "r²SCAN on a slab", "program": "dft", "known_error": "In our r²SCAN tests, work functions were 0.2 eV too low on average and up to 0.7 (37 faces of 16 crystals), and five elements' mean surface energies within 21% of measurement; compounds' are untested."}, "notes": ["The surface stress is rough: in our test on one face of a metal, it went from 0.8 to 1.9 N/m with the mesh and the thickness.", "The cut breaks 15.9 Ti–Pd (2.85 to 3.02 Å), 12.3 Ti–Ge (2.72 Å), 8.8 Pd–Ge (2.48 to 2.53 Å), 7.0 Ti–Ti (3.45 Å) and 3.5 Pd–Pd (2.97 Å) bonds per nm², for the two new faces together.", "The slab's two sides differ, so its energy and stress are their means, and any pair of numbers is in the order of the terminations.", "The slab is bare and stoichiometric. A learned potential (PET-OMat) chose its cut and starting positions, from which r²SCAN relaxed it, with its middle held. A reconstruction may have been missed, and no other thickness was tried.", "The remaining notes are on the crystal's structure and ground state.", "A real form can lie above another if it is made at high pressure or temperature. DFT can also misrank two forms, as r²SCAN puts rutile above anatase, and hcp Co above bcc."], "caution": "The crystal's structure or ground state is in some doubt; see the notes after the results.", "values": {"mean_surface_energy_J_per_m2": 1.58, "work_function_eV": [4.52, 4.5], "mean_tensile_surface_stress_averaged_over_directions_N_per_m": 1.9, "outer_atoms_move_out_from_slab_middle_A": [{"Ge": 0.01}, {"Pd": -0.3, "Ge": 0.11}]}, "structure": {"cell": {"a": 6.595, "c": 3.714}, "sites": [["Ti", "3f", 0.4118, 0, 0], ["Pd", "3g", 0.7404, 0, 0.5], ["Ge", "1a", 0, 0, 0], ["Ge", "2d", "1/3", "2/3", 0.5]], "relaxed_in": "r²SCAN", "starting_structure": "a measured one from the Crystallography Open Database", "slab": {"atoms": 45, "thickness_A": 12.3, "surface_cell": {"a": 7.57, "b": 7.57, "gamma": 98.0}}}, "ground_state": {"method": "r²SCAN", "program": "dft", "energy_above_hull_meV_per_atom": 30, "magnetic_order": "none"}, "notes_on_the_results": {"notes": ["The remaining notes are on the crystal's structure and ground state.", "The crystal lies 30 meV per atom above another structure of this formula, one from the Materials Project in space group Pnma."]}, "run_times": {"this_property": ["The learned potential PET-OMat, first guess at the structure, which DFT may not use (9 atoms): 9 s on 4 vCPUs (Intel Xeon).", "The learned potential PET-OMat, screening and relaxations of candidate slabs, 3 runs (at most 112 atoms): from 33 s (1 face) to 3.3 min (11 faces) on 16 vCPUs, summing to 5.2 min.", "r²SCAN relaxation in a fixed cell (45 atoms, 25 k-points, cell with vacuum, 7 steps): 92 s on 16 vCPUs (AMD EPYC).", "r²SCAN single point (45 atoms, 64 k-points, cell with vacuum): 6 s on one H100 GPU.", "r²SCAN single point, 2 runs (9 atoms): 83 s (1,728 k-points) and 3.0 min (1,620 k-points) on 4 vCPUs.", "r²SCAN relaxation in a fixed cell, 3 runs (cell with vacuum): from 29 s (27 atoms, 36 k-points, 5 steps) to 2.0 min (54 atoms, 30 k-points, 5 steps) on 16 vCPUs (AMD EPYC), summing to 3.5 min.", "r²SCAN single point, 4 runs: from 24 s (27 atoms, 81 k-points, cell with vacuum) to 2.1 min (54 atoms, 75 k-points, cell with vacuum) on 16 vCPUs (AMD EPYC), summing to 4.5 min.", "r²SCAN single point (9 atoms, 1,458 k-points): 33 s on 4 vCPUs (AMD EPYC).", "Together these used 4.3 vCPU-hours and 6 s of an H100.", "These runs were for 4 cuts of its faces together."]}}